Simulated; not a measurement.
{"formula": "Rb2GdYS4", "space_group": "P-3m1", "property": "electric field gradients and quadrupole couplings", "method": {"name": "r²SCAN+rVV10", "program": "dft", "known_error": "In our tests on 74 crystals, none a known magnet or with a U, 83 quadrupole couplings lay typically 10% from the measured ones, but small ones can be far off, and in four salts with nearly degenerate d orbitals Fe's Mössbauer splittings were mostly 1.6 to 3 times too large."}, "notes": ["The gradients are for atoms at rest. Vzz is the tensor's principal value of largest size. A coupling is the size of eQVzz/h, for the isotope's tabulated quadrupole moment Q (Stone, IAEA, INDC(NDS)-0833, 2021). A site's number counts its element's sites in the structure's order.", "Spin–orbit coupling is left out, which can move the gradients at and beside Gd. In our tests it moved some heavy elements' by next to nothing, and Bi's in Bi₂Se₃ by over half.", "The gradient at Gd is less sure than the known error says: in our tests on three metals, Gd's was 0.4 to 1.6 times the measured one.", "The gradients are those of the magnetic state, whose order, uneven filling of the orbitals or slight distortion can give a site a gradient or an asymmetry that the structure's symmetry forbids. Where it makes a site's atoms differ, the largest is given. An NQR line leaves out the hyperfine field of that order, which would split it.", "The remaining notes are on the crystal's structure and ground state.", "The gap in r²SCAN+rVV10 is typically 20 to 30% too narrow, by our tests.", "r²SCAN+rVV10 can choose the wrong magnetic order, or give one to a crystal that really has none."], "structure": {"cell": {"a": 4.063, "c": 15.239}, "sites": [["Rb", "2d", "1/3", "2/3", 0.2509], ["Gd", "1a", 0, 0, 0], ["Y", "1b", 0, 0, 0.5], ["S", "2d", "1/3", "2/3", 0.5965], ["S", "2d", "1/3", "2/3", 0.9016]], "relaxed_in": "r²SCAN+rVV10", "starting_structure": "a calculated one from the Open Quantum Materials Database"}, "values": {"sites": {"Rb": {"Vzz_1e21_V_per_m2": -7.14, "asymmetry": 0.0, "Vzz_axis": "along c", "isotope": "87Rb", "quadrupole_coupling_size_MHz": 23.0, "highest_NQR_line_MHz": 11.5}, "Gd": {"Vzz_1e21_V_per_m2": 4.39, "asymmetry": 0.01, "isotope": "155Gd", "quadrupole_coupling_size_MHz": 135, "highest_NQR_line_MHz": 67.4}, "Y": {"Vzz_1e21_V_per_m2": 2.37, "asymmetry": 0.0}, "S1": {"Vzz_1e21_V_per_m2": -0.28, "asymmetry": 0.0, "isotope": "33S", "quadrupole_coupling_size_MHz": 0.475, "highest_NQR_line_MHz": 0.238}, "S2": {"Vzz_1e21_V_per_m2": 0.102, "asymmetry": 0.1, "isotope": "33S", "quadrupole_coupling_size_MHz": 0.171, "highest_NQR_line_MHz": 0.085}}}, "ground_state": {"method": "r²SCAN+rVV10", "program": "dft", "energy_above_hull_meV_per_atom": 1, "magnetic_order": "antiferromagnetic"}, "run_times": {"this_property": ["r²SCAN+rVV10 single point with electric field gradients (16 atoms, 150 k-points, spin-polarised): 44 s on 16 vCPUs (Intel Xeon)."]}}